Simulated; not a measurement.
{"formula": "Sr3Rh7Zn2", "space_group": "R-3m", "property": "Bader charges", "method": {"name": "r²SCAN, with Bader's analysis of the density", "program": "our DFT code", "known_error": "In our tests on over 100 crystals, our DFT code's and VASP's mean charges of an element differed by 0.01 e in the median, and by about 0.3 e at most, in perchlorates, where our DFT code's match a calculation with all the electrons."}, "notes": ["Sites are numbered by element in the order of the structure's list, and are given only where an element's atoms differ by 0.05 e or more.", "A Bader charge is not an oxidation state: in a salt it's usually smaller, and in an alloy it also counts how the atoms share the space.", "Our own script averages the atoms' charges, and gives any maximum of the density on a bond between two like atoms of a non-metal or metalloid to those atoms.", "Electrons between the atoms, as in an electride, count as an atom's unless the density has a maximum there."], "structure": {"cell": {"a": 5.463, "c": 25.179}, "sites": [["Sr", "3a", 0, 0, 0], ["Sr", "6c", 0, 0, 0.1401], ["Rh", "3b", 0, 0, 0.5], ["Rh", "18h", 0.1648, 0.8352, 0.2521], ["Zn", "6c", 0, 0, 0.3347]], "relaxed_in": "r²SCAN", "starting_structure": "a calculated one from the Alexandria database"}, "values": {"mean_charges_e": {"Sr": 1.32, "Rh": -0.63, "Zn": 0.24}, "charges_of_unlike_sites_e": {"Sr1": 1.37, "Sr2": 1.29, "Rh1": -0.57, "Rh2": -0.64}, "mean_basin_volumes_Å3": {"Sr": 16.8, "Rh": 20.0, "Zn": 13.3}}, "ground_state": {"method": "r²SCAN", "program": "our DFT code", "energy_above_hull_meV_per_atom": 0, "magnetic_order": "none"}, "run_times": {"this_property": ["Our DFT code, r²SCAN single point with Bader charges (12 atoms, 500 k-points): 37 s on 4 vCPUs (AMD EPYC)."]}}